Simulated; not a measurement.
{"formula": "RbMoF4", "space_group": "P2_1/c", "property": "magnetic ground state among collinear orders", "method": {"name": "r²SCAN+U (U = 2.7 eV on Mo)", "program": "dft", "known_error": "On oxides and halides with a U in our tests, it told rightly whether a magnet has a net moment or is an antiferromagnet in 158 of 184, missed measured ordered moments by 0.3 μB on average, and gave an order to 10 of 11 that really have none. Its competing phases and elements may have used any of our builds. Put on one zero, their energies agreed within 0.13 meV per atom in nine of ten, but about one magnetic run in fifty ended in another state."}, "notes": ["The moments are spins alone, and a site's is that within a sphere whose radius is about 0.4 of its atom's shortest bond. That holds only a third to three quarters of a 4d or 5d ion's spin.", "A label such as F1 counts that element's sites, in the structure's order.", "The gap in r²SCAN+U may be too narrow, but a U on Mo or W can also open a gap in a crystal that is really a metal."], "caution": "Some of these results are doubtful; see the notes after them.", "values": {"magnetic_order": "antiferromagnetic", "kind_of_order_is_decided_in_this_method": true, "net_moment_μB_per_formula_unit": 0.0, "site_moments_μB": {"Mo": [1.69, -1.69], "F1": [0.05, -0.05]}, "list_of_orders": [{"order": "the ground state's order (spins opposed in all of the Mo–Mo pairs at 3.87 Å, none at 5.68 Å and none at 6.65 Å)", "energy_meV_per_magnetic_atom": -1.5}, {"order": "spins opposed in all of the Mo–Mo pairs at 3.87 Å, none at 5.68 Å and all at 6.65 Å", "energy_meV_per_magnetic_atom": -1.5}, {"order": "spins opposed in half of the Mo–Mo pairs at 3.87 Å, all at 5.68 Å and none at 6.65 Å", "energy_meV_per_magnetic_atom": -0.7}, {"order": "spins opposed in half of the Mo–Mo pairs at 3.87 Å, none at 5.68 Å and none at 6.65 Å", "energy_meV_per_magnetic_atom": -0.7}, {"order": "parallel spins", "energy_meV_per_magnetic_atom": 0}]}, "structure": {"cell": {"a": 6.652, "b": 5.683, "c": 5.264, "beta": 87.56}, "sites": [["Rb", "2a", 0, 0, 0], ["Mo", "2d", 0.5, 0, 0.5], ["F", "4e", 0.2035, 0.077, 0.4802], ["F", "4e", 0.4244, 0.6779, 0.3368]], "relaxed_in": "r²SCAN+U (U = 2.7 eV on Mo)", "starting_structure": "a calculated one from the Alexandria database"}, "ground_state": {"method": "r²SCAN+U", "program": "dft", "energy_above_hull_meV_per_atom": 1}, "notes_on_the_results": {"notes": ["By their coarse meshes of k-points, the list's energies can be several meV off.", "Spins are opposed in all of the Mo–Mo pairs at 3.87 Å and in none at 5.26 Å. The spins form alternating (010) layers, 2.8 Å apart.", "This is the lowest state found from 11 collinear starts. The list's distances and energies, per Mo, are from rougher runs with fewer k-points, on the structure relaxed from parallel spins. With the full k-points, and relaxed only where that promised a gain, this state lies 1.5 meV per Mo below parallel spins. Relaxing this order promised next to no gain, so its structure is the one to which the parallel start relaxed. The list leaves out further states, from −0.7 up."]}}